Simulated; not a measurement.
{"formula": "CrSbS3", "space_group": "Pnma", "property": "Raman spectrum", "method": {"name": "harmonic modes at Γ, from force constants by displacements in r²SCAN+rVV10, and Raman tensors by perturbation theory in PBEsol, with Placzek's formula for a powder's areas at 532 nm and 300 K, off resonance", "program": "The DFT code, with our own scripts for the modes, their symmetries and their areas", "known_error": "In our tests on 11 magnets with a gap, ten of them with a U, half of 62 measured Raman lines were met within 1.2%, and nine in ten within 3.8%."}, "notes": ["Strongest means of largest area. Widths aren't calculated, and a narrow line may stand taller.", "At third order the DFT code takes a magnet only in a GGA without a U, whose gap is usually far too narrow, and the response may then be several times too large. So the lines' areas, the permittivity and any longitudinal frequency are unsettled, and nothing that rests on them counts as a value.", "Only a few kinds of bond are examined in naming a mode's motion, so it may also stretch others.", "Scattering by magnons is left out.", "The values leave out spin–orbit coupling.", "The remaining notes are on the crystal's structure and ground state.", "Without a U, the gap in r²SCAN+rVV10 of a compound with moments on an open d shell can be several times too narrow.", "r²SCAN+rVV10 can choose the wrong magnetic order, or give one to a crystal that really has none."], "caution": "Some of these results are doubtful; see the notes after them.", "values": {"lines_allowed_by_symmetry": 30, "strongest_line_cm-1": null, "strongest_line_percent_of_area": null, "strongest_line_efficiency_1e-9_per_cm_per_sr": null, "total_efficiency_1e-9_per_cm_per_sr": null, "lines": [{"frequency_cm-1": 59, "symmetry": "B1g", "area_percent_of_strongest": null, "kinetic_energy_and_motion": "Sb 85%"}, {"frequency_cm-1": 65, "symmetry": "B3g", "area_percent_of_strongest": null, "kinetic_energy_and_motion": "Sb 87%"}, {"frequency_cm-1": 69, "symmetry": "Ag", "area_percent_of_strongest": null, "kinetic_energy_and_motion": "Sb 80%, S 19%"}, {"frequency_cm-1": 80, "symmetry": "Ag", "area_percent_of_strongest": null, "kinetic_energy_and_motion": "Sb 85%"}, {"frequency_cm-1": 83, "symmetry": "B2g", "area_percent_of_strongest": null, "kinetic_energy_and_motion": "Sb 81%, S 18%"}, {"frequency_cm-1": 98, "symmetry": "B2g", "area_percent_of_strongest": null, "kinetic_energy_and_motion": "Sb 57%, S 31%"}, {"frequency_cm-1": 122, "symmetry": "B2g", "area_percent_of_strongest": null, "kinetic_energy_and_motion": "S 36%, Cr 35%, Sb 29%"}, {"frequency_cm-1": 137, "symmetry": "Ag", "area_percent_of_strongest": null, "kinetic_energy_and_motion": "Cr 51%, S 44%"}, {"frequency_cm-1": 142, "symmetry": "B1g", "area_percent_of_strongest": null, "kinetic_energy_and_motion": "Cr 52%, S 43%"}, {"frequency_cm-1": 146, "symmetry": "B3g", "area_percent_of_strongest": null, "kinetic_energy_and_motion": "Cr 55%, S 42%"}, {"frequency_cm-1": 204, "symmetry": "Ag", "area_percent_of_strongest": null, "kinetic_energy_and_motion": "S 71%, Cr 20%"}, {"frequency_cm-1": 219, "symmetry": "B2g", "area_percent_of_strongest": null, "kinetic_energy_and_motion": "S 54%, Cr 40%"}, {"frequency_cm-1": 244, "symmetry": "B1g", "area_percent_of_strongest": null, "kinetic_energy_and_motion": "S 97%; stretches Cr–S"}, {"frequency_cm-1": 248, "symmetry": "B3g", "area_percent_of_strongest": null, "kinetic_energy_and_motion": "S 97%; stretches Cr–S"}, {"frequency_cm-1": 255, "symmetry": "Ag", "area_percent_of_strongest": null, "kinetic_energy_and_motion": "S 97%; stretches Cr–S"}, {"frequency_cm-1": 268, "symmetry": "B3g", "area_percent_of_strongest": null, "kinetic_energy_and_motion": "S 91%; stretches Sb–S"}, {"frequency_cm-1": 269, "symmetry": "B2g", "area_percent_of_strongest": null, "kinetic_energy_and_motion": "S 90%; stretches Cr–S"}, {"frequency_cm-1": 270, "symmetry": "B1g", "area_percent_of_strongest": null, "kinetic_energy_and_motion": "S 91%; stretches Sb–S"}, {"frequency_cm-1": 291, "symmetry": "B2g", "area_percent_of_strongest": null, "kinetic_energy_and_motion": "S 93%; stretches Sb–S"}, {"frequency_cm-1": 291, "symmetry": "Ag", "area_percent_of_strongest": null, "kinetic_energy_and_motion": "S 70%, Cr 27%; stretches Sb–S"}, {"frequency_cm-1": 292, "symmetry": "B1g", "area_percent_of_strongest": null, "kinetic_energy_and_motion": "S 56%, Cr 44%; stretches Cr–S"}, {"frequency_cm-1": 293, "symmetry": "B3g", "area_percent_of_strongest": null, "kinetic_energy_and_motion": "S 58%, Cr 41%; stretches Cr–S"}, {"frequency_cm-1": 303, "symmetry": "Ag", "area_percent_of_strongest": null, "kinetic_energy_and_motion": "S 54%, Cr 42%; stretches Cr–S"}, {"frequency_cm-1": 305, "symmetry": "B2g", "area_percent_of_strongest": null, "kinetic_energy_and_motion": "S 73%, Cr 27%; stretches Cr–S"}, {"frequency_cm-1": 308, "symmetry": "B2g", "area_percent_of_strongest": null, "kinetic_energy_and_motion": "S 72%, Cr 25%; stretches Cr–S and Sb–S"}, {"frequency_cm-1": 318, "symmetry": "Ag", "area_percent_of_strongest": null, "kinetic_energy_and_motion": "S 72%, Cr 28%; stretches Cr–S"}, {"frequency_cm-1": 323, "symmetry": "Ag", "area_percent_of_strongest": null, "kinetic_energy_and_motion": "S 94%; stretches Sb–S and Cr–S"}, {"frequency_cm-1": 327, "symmetry": "B2g", "area_percent_of_strongest": null, "kinetic_energy_and_motion": "S 69%, Cr 19%; stretches Sb–S and Cr–S"}, {"frequency_cm-1": 332, "symmetry": "Ag", "area_percent_of_strongest": null, "kinetic_energy_and_motion": "S 68%, Cr 23%; stretches Sb–S and Cr–S"}, {"frequency_cm-1": 350, "symmetry": "B2g", "area_percent_of_strongest": null, "kinetic_energy_and_motion": "S 64%, Cr 32%; stretches Cr–S and Sb–S"}], "optical_modes_by_where_symmetry_allows_them": {"Raman": "10Ag + 5B1g + 10B2g + 5B3g", "infrared": "9B1u + 4B2u + 9B3u", "neither Raman nor infrared": "5Au"}, "mean_electronic_permittivity_in_PBEsol": null}, "structure": {"cell": {"a": 8.773, "b": 3.632, "c": 12.758}, "sites": [["Cr", "4c", 0.157, 0.25, 0.0451], ["Sb", "4c", 0.0262, 0.25, 0.6623], ["S", "4c", 0.1719, 0.25, 0.4884], ["S", "4c", 0.2881, 0.25, 0.2122], ["S", "4c", 0.4997, 0.25, 0.606]], "relaxed_in": "r²SCAN+rVV10", "starting_structure": "a calculated one from the Materials Project"}, "ground_state": {"method": "r²SCAN+rVV10", "program": "dft", "energy_above_hull_meV_per_atom": 0, "magnetic_order": "ferromagnetic"}, "notes_on_the_results": {"notes": ["By the unsettled areas, the line of largest area, at 303 cm⁻¹ and of symmetry Ag, has an efficiency of 13307 × 10⁻⁹ per cm and steradian, and 14% of the area of all the lines. Together, they have 97793 × 10⁻⁹ per cm and steradian.", "The line at 80 cm⁻¹ is 83% as strong as the strongest, so a small error could make them change places.", "In the vibration at 303 cm⁻¹, with the largest move of an atom taken as 0.1 Å, the first-order changes of length include −0.07 to +0.11 Å for Cr–S (2.37 to 2.46 Å long, and changing most at 2.42) and −0.03 to +0.06 Å for Sb–S (2.52 to 2.96 Å long, and changing most at 2.52).", "For the three strongest lines by the unsettled areas, the sites with at least 15% of the kinetic energy are: Cr (42%), S2 (27%) and S1 (20%) in the Ag line at 303 cm⁻¹; Sb (85%) in the Ag line at 80 cm⁻¹; Sb (85%) in the B1g line at 59 cm⁻¹. An element's sites are numbered in the structure's order.", "With a least direct gap of only 0.88 eV in PBEsol, the Raman strengths are rough, and in our test a gap of 1.2 eV gave ZnO the wrong strongest line. They grow fast as a gap narrows, so any error in the gap shows in them, and a laser of 2.33 eV that is near the real gap, or above it, gives other strengths, by resonance.", "A separate calculation of its harmonic spectrum, by frozen waves, found no imaginary mode at its own wavevectors."]}, "run_times": {"this_property": ["r²SCAN+rVV10 finite-difference Γ-point phonons with their ground state, 2 runs (20 atoms, spin-polarised): 11 min (60 k-points) and 33 min (240 k-points) on 16 vCPUs (AMD EPYC).", "PBEsol single point, 2 runs (20 atoms, spin-polarised): 19 s (30 k-points) and 50 s (84 k-points) on 4 vCPUs (Intel Xeon).", "PBEsol DFPT Raman tensors and χ⁽²⁾ with their ground state (20 atoms, 42 k-points, 768-point k-mesh for the field's response in a reduced basis, spin-polarised): 78 min on 32 vCPUs (Intel Xeon).", "PBEsol single point with band energies, 3 runs (20 atoms, 84 k-points, spin-polarised): from 9 s (bands at 27 k-points) to 30 s (bands at 97 k-points) on 16 vCPUs, summing to 50 s.", "Together these used 54 vCPU-hours."]}}